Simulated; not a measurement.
{"formula": "Hf2AlGe3", "space_group": "Amm2", "property": "electric field gradients and quadrupole couplings", "method": {"name": "r²SCAN", "program": "dft", "known_error": "In our tests on 74 crystals, 83 quadrupole couplings of various elements lay typically 10% from the measured ones, and within 25% four times in five, though small ones can be far off."}, "notes": ["The gradients are for atoms at rest. Vzz is the tensor's principal value of largest size. A coupling is the size of eQVzz/h, for the isotope's tabulated quadrupole moment Q (Stone, IAEA, INDC(NDS)-0833, 2021). A site's number counts its element's sites in the structure's order.", "Spin–orbit coupling is left out, which can move the gradients at and beside Hf. In our tests it moved some heavy elements' by next to nothing, and Bi's in Bi₂Se₃ by over half."], "caution": "Some of these results are doubtful; see the notes after them.", "values": {"sites": {"Hf1": {"Vzz_1e21_V_per_m2": -0.94, "asymmetry": 0.8, "isotope": "177Hf", "quadrupole_coupling_size_MHz": 76.2, "highest_NQR_line_MHz": 15.2}, "Hf2": {"Vzz_1e21_V_per_m2": -4.38, "asymmetry": 0.12, "isotope": "177Hf", "quadrupole_coupling_size_MHz": 357, "highest_NQR_line_MHz": 76.4}, "Al": {"Vzz_1e21_V_per_m2": -2.04, "asymmetry": 0.03, "Vzz_axis": "along c", "isotope": "27Al", "quadrupole_coupling_size_MHz": 7.22, "highest_NQR_line_MHz": 2.16}, "Ge1": {"Vzz_1e21_V_per_m2": 15.4, "asymmetry": 0.32, "isotope": "73Ge", "quadrupole_coupling_size_MHz": 72.9, "highest_NQR_line_MHz": 12.0}, "Ge2": {"Vzz_1e21_V_per_m2": 17.3, "asymmetry": 0.4, "isotope": "73Ge", "quadrupole_coupling_size_MHz": 81.8, "highest_NQR_line_MHz": 13.5}, "Ge3": {"Vzz_1e21_V_per_m2": -2.2, "asymmetry": 0.19, "isotope": "73Ge", "quadrupole_coupling_size_MHz": 10.4, "highest_NQR_line_MHz": 1.73}}}, "structure": {"cell": {"a": 3.765, "b": 3.797, "c": 14.806}, "sites": [["Hf", "2a", 0, 0, 0], ["Hf", "2b", 0.5, 0, 0.201], ["Al", "2a", 0, 0, 0.3501], ["Ge", "2a", 0, 0, 0.664], ["Ge", "2b", 0.5, 0, 0.5356], ["Ge", "2b", 0.5, 0, 0.8512]], "relaxed_in": "r²SCAN", "starting_structure": "a calculated one, made by putting other elements into a structure from the Materials Project or the Crystallography Open Database and relaxing it with the learned potential PET-OMat"}, "ground_state": {"method": "r²SCAN", "program": "dft", "energy_above_hull_meV_per_atom": 0, "magnetic_order": "none"}, "notes_on_the_results": {"notes": ["By Löwdin's projections, Al's p orbital along the axis of Vzz holds 0.82 electrons, and the two across it 0.63 each on average. These counts move charge from anions to cations, so they compare only between sites with like neighbours, and to about 0.03 electron. In our tests an imbalance of under 0.2 electron followed the gradient poorly.", "At Hf1, Hf2, Ge1, Ge2 and Ge3, a coarser mesh of k-points may change the gradient by up to a quarter, or by 0.04 × 10²¹ V/m² where it is small.", "Where the asymmetry is near 1, Vzz's sign and axis say little."]}, "run_times": {"this_property": ["r²SCAN single point with electric field gradients (6 atoms, 3,840 k-points): 41 s on 16 vCPUs (AMD EPYC).", "r²SCAN single point with electric field gradients (6 atoms, 1,728 k-points): 71 s on 4 vCPUs (AMD EPYC).", "r²SCAN single point (6 atoms, 880 k-points): 50 s on 4 vCPUs (AMD EPYC).", "Together these used 19 vCPU-minutes."]}}